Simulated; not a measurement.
{"formula": "Ag2SiSe3", "space_group": "P2_1/c", "property": "point defect", "of": {"defect": "Se vacancy", "site": ["Se", "4e", 0.0387, 0.7473, 0.8476]}, "method": {"name": "r²SCAN supercell at one k-point, searched from several starting structures in PBEsol, corrected for its size, and set against HSE06's band edges", "program": "VASP 6.6.1, with our DFT code for the band edges and the permittivity, and pydefect 0.10.1 for the correction", "known_error": "Seven anion vacancies' levels were 0.6 eV from measured ones on average; formation energies were 0.5 eV off for Schottky and Frenkel pairs, nearly all in halides, and a like calculation of neutral oxygen vacancies was 0.8 eV off."}, "notes": ["Charges from +2 to 0 were calculated, in a supercell of 48 atoms whose images lie 9.8 Å apart. There, at one mean-value k-point, away from Γ, VASP relaxed nine defect structures with PBEsol, and then, with r²SCAN, the best at each charge that the defect held. A relaxation stops, often at its first step in the second functional, once it is predicted to gain under 4 meV more in the first or 8 meV in the second, and that gain is counted. One that runs out of steps may have up to 50 meV left. The size correction (after Kumagai and Oba) uses a static permittivity of 10.3 to 12.2 by axis. Of two sites it is on the one that is lowest at a charge of +2, by 0.59 eV in PBEsol. Its other charges were started only there, and on another site its levels may differ.", "The remaining notes are on the crystal's structure and ground state.", "r²SCAN puts Cu's and Ag's filled d levels too high, so such a compound's gap is typically 0.6 to 1.1 eV too narrow, and can close."], "caution": "Some of these results are doubtful; see the notes after them.", "structure": {"cell": {"a": 6.865, "b": 6.967, "c": 13.838, "beta": 117.86}, "sites": [["Ag", "4e", 0.013, 0.1344, 0.3654], ["Ag", "4e", 0.266, 0.5412, 0.7605], ["Si", "4e", 0.341, 0.6551, 0.4993], ["Se", "4e", 0.0387, 0.7473, 0.8476], ["Se", "4e", 0.3448, 0.1772, 0.0239], ["Se", "4e", 0.3874, 0.6964, 0.1523]], "relaxed_in": "r²SCAN", "starting_structure": "a guess, made by putting other elements into another crystal's structure, and relaxing or resizing it with learned potentials"}, "values": {"host_band_gap_eV": 1.68, "stable_charges": [2, 0], "further_charges_may_be_stable": true, "transition_levels": [{"charges": "+2/0", "above_valence_band_eV": 0.17, "below_conduction_band_eV": 1.51}], "formation_energy_with_fermi_level_at_valence_band_top_eV": {"+2": 1.04, "+1": 1.46, "0": 1.38}, "formation_energy_with_fermi_level_in_mid_gap_eV": 1.38, "growth_for_these_energies": {"favours_the_defect": "most", "chemical_potentials_from_elements_at_0_K_eV": {"Se": -0.54}, "in_equilibrium_with": ["the phases into which the crystal would decompose, in its place", "elemental Ag", "solid Ag₈SiSe₆ from Alexandria", "solid SiSe₂ (structure by analogy)"]}, "opposite_growth": {"chemical_potentials_from_elements_at_0_K_eV": {"Se": 0.0}, "in_equilibrium_with": ["the phases into which the crystal would decompose, in its place", "elemental Se"], "adds_to_formation_energy_eV": 0.54}, "capture_of_a_carrier": {"charge_before": 2, "captures": "electron", "zero_phonon_line_eV": 1.26, "relaxation_energy_eV": 1.06, "mean_phonon_energy_meV": 17, "huang_rhys_factor": 63.0, "classical_barrier_to_nonradiative_capture_eV": 0.01, "emission_peak_if_radiative_eV": null, "emission_width_at_300_K_eV": null}}, "ground_state": {"method": "r²SCAN", "program": "our DFT code", "energy_above_hull_meV_per_atom": 18, "magnetic_order": "none"}, "notes_on_the_results": {"notes": ["Aligned by the mean electrostatic potential, HSE06's valence-band top lies 0.39 eV below r²SCAN's, and its conduction-band bottom 0.18 eV above r²SCAN's, whose gap is 1.11 eV with the supercell's settings. Unless it is said below, a deep level stays put while those edges move, so its depth changes by that edge's shift.", "The level (+2/0) takes more than one electron at once (negative U), and there the charge +1 lies 0.25 eV higher.", "At a charge of +2, one Ag atom nearby moves 1.0 Å away from the site, and then has 4 Se at 2.55 to 3.09 Å, while 3 other Ag atoms move 0.6 to 1.0 Å away from the site. At a charge of 0, one Ag atom nearby moves 1.3 Å, and then has 3 Se at 2.66 to 2.95 Å, 1 Si at 2.73 Å and 2 Ag at 2.76 to 2.98 Å, while 2 other Ag atoms move 0.7 to 0.8 Å.", "These energies put the crystal 18 meV per atom above its competing phases of other formulas, which is within the functional's error, so it is taken as level with them, which narrows the chemical potentials' range or fixes them.", "At a charge of +2 the defect can capture an electron from the conduction-band bottom, which frees 1.26 eV. The atoms then move, by 11.6 amu^½ Å in mass-weighted distance, and give 1.06 eV to phonons, so the emission peaks at 0.20 eV. Of that relaxation, 0.10 eV is the correction for the cell's size, mostly for the ions' polarisation beyond it. The motion and its forces are only those within the cell. By the forces that set off that motion, the phonons' mean energy is 17 meV, and so the Huang–Rhys factor is 63. That makes the band 0.31 eV wide at half its height in the cold, and 0.56 eV at 300 K. The two states' parabolas cross 0.01 eV up, which is the classical barrier to capture without light. Any error in HSE06's gap passes into these energies. This capture is at the level (+2/+1), 0.42 eV above the valence-band top and 1.26 eV below the conduction-band bottom. That isn't among the levels above, since the state at a charge of +1 misses being stable by 0.25 eV where it comes nearest. In that state, with one unpaired electron and 59% of the atoms' spin on one Si and one Se, one Ag atom nearby moves 1.6 Å away from the site, and then has 4 Se at 2.62 to 2.84 Å and 1 Ag at 2.92 Å, while 3 other Ag atoms move 1.0 to 1.1 Å. Stiff modes rule the phonons' mean energy, so the Huang–Rhys factor is a lower bound. By these energies so much of what the capture frees goes to phonons that it would hardly give light, so its peak and width are only for information. In our tests in GaN, this method's emission peaks were 0.15 to 0.9 eV too low.", "It didn't settle on every site, so a lower one may have been missed. No run was made at a negative charge, since the search stops where PBEsol shows no level of the defect's own for more electrons, so such a state isn't ruled out. That near the valence-band top, and at so high a charge, (+2/0) may not lie in the gap at all, given the error of the correction for the cell's size.", "A separate search, for the crystal's doping limits, found this defect lower, with a formation energy at the valence-band top of 4.21 eV at a charge of −2, though perhaps on another site. So a stable charge or a level may be missing or wrong here.", "The level (+2/0) lies inside r²SCAN's own valence band, and would leave the gap if it moved with that edge to HSE06's. Only the nearest neighbours are listed, so longer bonds may be left out.", "The remaining notes are on the crystal's structure and ground state.", "An estimate puts this formula's other structure higher. It rests on a stored DFT result in our DFT code's r²SCAN+rVV10, shifted by a fit to the scale of our DFT code's r²SCAN. Only the shift depends on a structure that a learned potential relaxed."]}, "run_times": {"this_property": ["Our DFT code, r²SCAN single point (24 atoms, 18 k-points): 22 s on 4 vCPUs (AMD EPYC).", "Our DFT code, HSE06 single point with band energies (24 atoms, 36 k-points, bands at 3 k-points): 8.3 min on 32 vCPUs (AMD EPYC).", "Our DFT code, r²SCAN single point with band energies (24 atoms, 36 k-points, bands at 4 k-points): 13 s on 16 vCPUs (AMD EPYC).", "Our DFT code, r²SCAN DFPT Γ-point phonons, permittivity and Born charges with their ground state (24 atoms, 48 k-points, further k-points of its own for the field's response): 8.9 min on 16 vCPUs (AMD EPYC).", "pydefect, finite-size charge corrections, 10 runs: 2 s each on 4 vCPUs (AMD EPYC), summing to 20 s.", "Its runs, timed or not, include those on the perfect crystal, and any on an element, but not those behind its hull of competing phases."]}}